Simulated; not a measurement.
{"formula": "Nb12WO33", "space_group": "C2", "property": "Seebeck coefficient against doping and temperature", "of": {"carriers": "electrons"}, "method": {"name": "Boltzmann equation at a constant relaxation time, on r²SCAN's bands with spin–orbit coupling", "program": "The DFT code and BoltzTraP2 26.3.1", "known_error": "In our only tests with gaps over 1 eV in r²SCAN, on three oxides and TiCoSb, whose gaps reach 2.2 eV, it fell short of all 14 measured coefficients, typically by a third. Our checks add no k-points between the lines that a note describes, so a value can occasionally be off by several times what they show, above all where many bands cross near an edge, as in a supercell."}, "notes": ["Each mass is that of one parabolic band with as many electrons and the same conductivity or Seebeck coefficient.", "The values without an axis are for grains of all orientations side by side. In so low a symmetry the axes are the conductivity's principal ones, which are found anew at each doping and temperature.", "While one sign of carrier conducts, the coefficient depends on how the relaxation time changes with energy, and not on its length. The second set of values has scattering in proportion to the density of states, which in doped crystals missed measurements by more, nearly always falling short, and sometimes had the wrong sign.", "The highest power factor is sought among the dopings of 10¹⁷ to 10²¹ per cm³ that give the coefficient the carriers' own sign, and leave the Fermi level within 0.5 eV of the gap.", "Doping only moves the Fermi level in the static crystal's bands, which is crude at 10²¹ per cm³. Phonon drag and polarons are left out, and whether the crystal can be so doped or so heated isn't calculated.", "The remaining notes are on the crystal's structure and ground state.", "The gap in r²SCAN is typically 20 to 30% too narrow, by our tests."], "structure": {"cell": {"a": 22.432, "b": 3.822, "c": 17.837, "beta": 123.4}, "sites": [["Nb", "4c", 0.035, 0.0085, 0.2867], ["Nb", "4c", 0.0828, -0.0323, 0.619], ["Nb", "4c", 0.1311, 0.5122, 0.2324], ["Nb", "4c", 0.1333, 0.9962, 0.9543], ["Nb", "4c", 0.2011, 0.0061, 0.5262], ["Nb", "4c", 0.248, 0.5003, 0.1375], ["W", "2a", 0, 0.2537, 0], ["O", "2b", 0, -0.0071, 0.5], ["O", "4c", 0.0241, 0.0035, 0.6735], ["O", "4c", 0.0338, 0.5079, 0.0986], ["O", "4c", 0.0496, 0.0037, 0.8442], ["O", "4c", 0.0496, 0.5077, 0.2708], ["O", "4c", 0.072, 1.0018, 0.0137], ["O", "4c", 0.0903, 0.494, 0.6313], ["O", "4c", 0.1055, 0.0087, 0.2316], ["O", "4c", 0.1223, 0.007, 0.4038], ["O", "4c", 0.1479, 0.0019, 0.5749], ["O", "4c", 0.1494, 0.5006, 0.9908], ["O", "4c", 0.1748, -0.0022, 0.7504], ["O", "4c", 0.1793, 0.5054, 0.1763], ["O", "4c", 0.1969, 0.0029, 0.9189], ["O", "4c", 0.2067, 0.5074, 0.349], ["O", "4c", 0.2218, 0.5063, 0.5195], ["O", "4c", 0.2243, 1.0013, 0.1029]], "relaxed_in": "r²SCAN", "starting_structure": "a calculated one from the Materials Project"}, "values": {"net_doping_per_cm3": [1e+18, 1e+19, 1e+20, 1e+21], "seebeck_coefficient_microvolt_per_K": {"300 K": [-508, -313, -132, -19], "600 K": [-597, -400, -208, -69], "900 K": [-665, -467, -274, -119]}, "seebeck_coefficient_with_scattering_by_density_of_states_microvolt_per_K": {"300 K": [-454, -260, -103, 91], "600 K": [-553, -356, -166, 5], "900 K": [-614, -416, -222, -55]}, "seebeck_coefficient_by_axis_microvolt_per_K": {"best conducting": {"300 K": [-524, -328, -145, 2], "600 K": [-604, -406, -212, -63], "900 K": [-668, -470, -276, -120]}, "second": {"300 K": [-461, -263, -68, -110], "600 K": [-555, -359, -186, -103], "900 K": [-662, -465, -278, -109]}, "third": {"300 K": [-470, -273, -86, -67], "600 K": [-586, -388, -192, -77], "900 K": [-634, -436, -241, -114]}}, "conductivity_over_relaxation_time_1e18_per_ohm_m_s": {"300 K": [0.029, 0.29, 2.6, 9.4], "600 K": [0.02, 0.19, 1.8, 8.2], "900 K": [0.013, 0.13, 1.2, 7.2]}, "conductivity_over_relaxation_time_by_axis_1e18_per_ohm_m_s": {"best conducting": {"300 K": [0.065, 0.65, 6.4, 22], "600 K": [0.048, 0.48, 4.4, 20], "900 K": [0.032, 0.31, 2.9, 18]}, "second": {"300 K": [0.014, 0.13, 0.87, 4.6], "600 K": [0.0062, 0.061, 0.49, 3.1], "900 K": [0.0036, 0.036, 0.33, 2.4]}, "third": {"300 K": [0.0085, 0.082, 0.57, 1.2], "600 K": [0.0046, 0.045, 0.38, 1.2], "900 K": [0.0027, 0.027, 0.24, 1.2]}}, "fermi_level_above_the_conduction_band_bottom_eV": {"300 K": [-0.09, -0.03, 0.05, 0.2], "600 K": [-0.25, -0.12, 0.0, 0.18], "900 K": [-0.44, -0.26, -0.07, 0.14]}, "conductivity_mass_in_electron_masses": {"300 K": [0.97, 0.98, 1.1, 3.0], "600 K": [1.4, 1.5, 1.6, 3.5], "900 K": [2.2, 2.2, 2.4, 3.9]}, "seebeck_mass_in_electron_masses": {"300 K": [1.1, 1.1, 1.1, 0.64], "600 K": [1.1, 1.1, 1.1, 1.2], "900 K": [1.3, 1.3, 1.3, 1.5]}, "highest_power_factor_over_relaxation_time_1e10_W_per_m_K2_s": {"300 K": 4.8, "600 K": 7.8, "900 K": 11}, "doping_at_that_power_factor_per_cm3": {"300 K": 7e+19, "600 K": 1e+20, "900 K": 4e+20}, "seebeck_coefficient_at_that_power_factor_microvolt_per_K": {"300 K": -160, "600 K": -181, "900 K": -172}, "gap_of_these_bands_eV": 2.49}, "ground_state": {"method": "r²SCAN", "program": "dft", "energy_above_hull_meV_per_atom": 0, "magnetic_order": "none"}, "notes_on_the_results": {"notes": ["The bands have a gap of 2.49 eV, against a gap of 2.50 eV without spin–orbit coupling.", "The sums count the calculated bands' states within 1.2 eV of the band edges, with BoltzTraP2's limit on the Fermi function's argument (fd._FD_XMAX) set to 60. For the second set, our script finds the mean squared velocity at each energy in bins of 0.005 meV, on up to eight randomly shifted k-meshes.", "BoltzTraP2 interpolated the bands from 473 k-points that symmetry leaves distinct, and misses further points near the edges by about 1 meV. The crystal's lattice planes lie up to 14.9 Å apart, so each k-point near a band edge was put on a line of 16 across the zone, at right angles to those planes. As a check, the sums were repeated with lines of half as many, and with a Fourier series that is smoother from one line to the next, each time with other random shifts. That changes the given tables of Seebeck coefficients and conductivities by 2% or less, with a coefficient's size taken as at least 86 μV/K and at most 500."]}, "run_times": {"this_property": ["r²SCAN+SOC single point with band energies, 3 runs (46 atoms, 24 k-points): from 79 s (bands at 5 k-points) to 4.5 min (bands at 85 k-points) on 16 vCPUs (AMD EPYC), summing to 7.8 min.", "r²SCAN+SOC single point with band energies, 4 runs (46 atoms, 24 k-points): from 12 min (bands at 100 k-points) to 19 min (bands at 101 k-points) on 16 vCPUs (Intel Xeon), summing to 60 min.", "BoltzTraP2, band interpolation and Boltzmann transport, 3 runs (46 atoms, 66 bands): from 33 s (244 irreducible k-points) to 52 s (473 irreducible k-points) on 4 vCPUs (AMD EPYC), summing to 2.1 min.", "Together these used 18 vCPU-hours."]}}